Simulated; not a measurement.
{"film": "amorphous In–Al oxide (In:Al = 2:1)", "defect": "one added H", "series": "Added H atoms in amorphous In–Al oxide (In:Al = 2:1), from site to site", "method": "Plane-wave PAW DFT in our DFT code, at the one k-point (¼, ¼, ¼) and at the film's own fixed lattice. r²SCAN found the structures, with the middle of a smooth cutoff at 330 eV in the searches and then at 540 eV. HSE06, DD-PBE0 and HISS are single points at those structures, at 510 eV. DD-PBE0 has 1/ε∞ = 0.284 of exact exchange, by the film's calculated ε∞, and HISS is a double range-separated hybrid. An even number of electrons was relaxed without spin, and then tested for a lower magnetic state in r²SCAN, but in the hybrids only at saddles with a narrow gap. \"HSE06, relaxed\" is no single point, but has each structure converged again in HSE06. At each charge DFT relaxed starting structures about the site, and for a full shell that stayed there a learned potential proposed more. The lowest form at the site was taken, which needn't be the lowest in the cell. Where hops were searched, it then settled, step by step, into any lower minimum that it reaches with its electrons kept, either over less than 0.2 eV or, if that minimum is no hop away, by a way no higher than its lowest hop. Values are for the settled form unless they say otherwise. H was searched throughout one sphere, of radius 3.5 Å about an O, so its forms lie at different places. At +1 it's a hydroxyl. At −1 it was searched as H⁻ on metal, and separately as a hydroxyl beside two electrons that metals trap within 4.2 Å of the H, and a level takes the lower of those in each method unless it says otherwise. That second search mostly began by drawing two metals together as the O between them made way, or by making room for a lone pair on any Sn, Sb or Ge. It had no learned potential, hops or settling, so how fast its form arises is unknown, and charge 0 wasn't started from it. A formation energy has the Fermi level at the conduction edge, counts O from ½O₂ and H from ½H₂ at rest, and has Kumagai and Oba's correction for a charge's images. A level (q/q′) is the Fermi level at which those charges tie. Levels are counted from the same method's conduction edge in the perfect cell, with its atoms at rest, so a negative one is in the gap and a positive one in the band. That edge is at Γ, from a 2×2×2 mesh. Electrons that spread over more than a quarter of the atoms are the band's, and give no value. Atoms' shares and charges, lengths and harmonic wavenumbers are r²SCAN's. A free energy adds the ideal gas and three modes for each atom that comes or goes, and no other change in the film's vibrations or edges. To see whether the glass itself had relaxed, each full shell's form was undone, with any missing O put back in the best of up to 25 holes. A form one hop away wasn't, and may include such a gain. It's the end of one of the lowest few hops, and others may end lower. A metal counts as bonded to O and to H within 2.65 and 2.45 Å for In and 2.35 and 2.2 Å for Al. A bond to O is broken or made if it passes that by 0.15 Å on both sides. Coordinates are in Å from the O, the vacant site, the H or the middle of two H.", "film's_making": "The film is modelled by 6 cubic and periodic cells of 150 atoms, with no surface and no hydrogen of their own. They're fully oxidised (In at +3, Al at +3), so no cation dopes them, and they have no carriers. A learned potential cooled each from a melt, at 30 K/ps from 1,900 to 700 K, at no pressure. Its cations began mixed at random, and cells so small can't show whether they would separate. r²SCAN relaxed the cells to zero pressure, though a cube keeps a shear stress, mostly of 1 to 2 GPa, and aged them: it put a vacancy (neutral, and +2) or a proton at each O, or a hydride beside each metal atom, relaxed, undid that and relaxed again, and kept forms that were over 0.04 eV lower with no O–O or metal–metal bond. A wider search can still find lower ones. A sputtered or ALD film isn't made so, and its structure may differ.", "known_errors": "A random sample of defects was repeated, across some tens of amorphous oxides of In or Sn with various other cations. At the same structures, 34 r²SCAN levels differed in VASP by 0.03 eV, and 70 formation energies by 0.05 (root mean squares; 2 and 4% of the gap). From each method's conduction edge, 136 levels lay on average 0.53 eV higher in r²SCAN than in the RPA with G₀W₀'s edge, and 0.38 higher in HSE06 (20 and 14% of G₀W₀'s gap). DD-PBE0's and HISS's differed from the RPA's by 2 and 4% of it (root mean squares), though their gaps are 19 and 23% wider. None of those was a one-electron level, or that of a hydroxyl's own search. At 16 sites in ten oxides with other cations than In, Ga and Zn, about 50% more starts were added to r²SCAN's search for a hydroxyl at −1. Fourteen kept their energy within 0.05 eV. One came out 0.09 eV higher, and one 0.74 lower, which lowers its level by about a third of r²SCAN's gap. The following tests are of the same methods in amorphous In–Ga–Zn oxides. At 34 sites r²SCAN's search was repeated with twice the effort and another seed. Of their 60 forms, 49 kept their energy within 0.05 eV. Seven came out lower, by up to 0.4 eV (about 30% of r²SCAN's gap), and four higher, by up to 0.75. Forms in five compositions were relaxed again in cells eight times as large, in r²SCAN at the lower cutoff and with no new search. Some bare vacancies then gave their electrons to the band, and fell by 0.4 to 1.5 eV (30% of r²SCAN's gap or more), so the small cell can hold forms that a film wouldn't. They were all three neutral ones whose filled level lay within 0.3 eV of the conduction edge, three of 13 from there to 0.7, and seven of nine at +1 within 0.6, but none of 13 deeper forms. With electrons kept at the defect, 39 levels moved by 0.05 eV (root mean square; 4% of that gap), and 81 formation energies by 0.06, but 20 others, in which more than five atoms move over 0.5 Å, by 0.18 (15%). Those tests were made before the hydroxyl was searched at −1. With about twice the starts its energy stayed within 0.05 eV at 17 of 24 sites, fell at six, by up to 0.3 eV (about 25% of r²SCAN's gap), and rose at one, by 0.4. A site then also starts from the whole cell's other minima, which lowered about one in eight, by a median of 0.3 eV and up to 1.2. Others may be missed by as much. In cells eight times as large, 20 forms with two electrons trapped beside one H were relaxed again too. Five of the nine whose filled level lay over r²SCAN's conduction edge or within 0.3 eV of it gave them to the band, but none of 11 deeper ones. With their electrons kept, their levels moved by 0.05 eV (root mean square; 3% of r²SCAN's gap). With the hydroxyl, 13 r²SCAN levels differed in VASP by 0.02 eV (2% of the gap), and 11 lay on average 0.57 eV over the RPA's, HSE06's 0.36 over, DD-PBE0's 0.04 under and HISS's 0.06 over (19, 12, 1 and 2% of G₀W₀'s gap). The correction for images puts its whole charge at the H, which by a model of two point charges lowers its level by about 0.02 eV.", "lab_check": "Nothing that this method gives for defects in this film has been checked against measurements. Against six measured amorphous oxides with Sn or Mg, HSE06's gaps were on average 31% too narrow, and HISS's and DD-PBE0's 12 and 15% off (root mean squares). What follows is of the same method in oxides of In, Ga and Zn alone. We found no measured thermodynamic level or formation energy of this defect in an amorphous film, so those and their trends with composition are unchecked. r²SCAN and HSE06 make H a shallow donor in crystalline ZnO, In₂O₃ and β-Ga₂O₃, as H or muonium is observed to be, while DD-PBE0 and HISS put its (+1/−1) level 0.3 eV under β-Ga₂O₃'s conduction edge. In dense amorphous InGaZnO₄ each method makes the lowest H⁺ stabler than the lowest H⁻ up to the conduction edge, in all eight cells, and in HSE06 no neutral atom was stable at any of 58 sites, as measured carriers and muons imply. A hydroxyl beside two trapped electrons, which was searched after that check, is stabler than the cell's lowest H⁺ at the edge in one of them in DD-PBE0 and HISS, and in none in r²SCAN or HSE06. With no bar set, H⁻'s filled level there (at the 50 or so sites where it stood out from the valence band) was on average 27% shallower in HSE06 than a measured state that grows with H but may be OH's, and 3 to 6% deeper in HISS and DD-PBE0. Five of hydrogen's harmonic wavenumbers in crystalline ZnO and In₂O₃ were 5.3% from measured ones in r²SCAN (root mean square, with the stretches' anharmonicity taken out), which just misses our bar of 5%. HSE06's gap of amorphous InGaZnO₄ is 21% under measured ones, and DD-PBE0's and HISS's are 8 to 9% over.", "cell": {"atoms": "In40 Al20 O90", "side_Å": 12.32, "film's_density_g/cm³": 5.73}, "site": "cell 4, site 117, an O that was chosen at random, apart from its cell's others", "cell's_gap_eV": {"r²SCAN": 1.62, "HSE06": 2.64, "DD-PBE0": 3.66, "HISS": 3.57, "HSE06, relaxed": 2.72}, "calculated_static_permittivity_in_the_correction": 13.7, "charges": [{"charge": "+1", "starting_structures": "57, of which 12 went to another place or bonding", "hydrogen_is": "a hydroxyl", "hydrogen": [{"nearest_O_Å": 0.996, "next_O_Å": 1.8, "between_those_O_Å": 2.76, "nearest_O's_metals": "In at 2.24 Å (6 O), In at 2.26 Å (5 O), In at 2.30 Å (6 O)", "Bader_charge_e": 0.61}], "from_the_chosen_site_Å": 2.67, "film's_change": {"furthest_move": "O by 0.40 Å", "bonds_broken": "2 In–O"}, "atoms_within_3.5_Å_xyz": "H 0.00 0.00 0.00; O -0.50 0.74 -0.45; O 0.33 -1.55 0.85; In -1.79 -0.70 -1.58; O 0.17 -1.28 -2.29; O -1.56 0.04 2.15; In -1.09 1.99 1.39; Al -1.21 -1.76 1.66; Al 2.02 -1.38 1.17; O 2.49 0.32 1.12; In 0.54 1.90 -2.08; Al 2.11 1.98 0.44; O -2.49 -1.59 0.32; O 0.92 2.16 1.92; O 2.54 1.20 -1.39; O 2.53 -1.77 -0.55; Al 1.17 -2.48 -1.53; O 1.20 3.15 -0.57", "H's_wavenumbers_cm⁻¹": [3145, 1119, 1019], "formation_energy_eV": {"r²SCAN": -0.97, "HSE06": -0.81, "DD-PBE0": -0.39, "HISS": -0.47, "HSE06, relaxed": -0.72}, "of_which_the_images'_correction_in_r²SCAN_eV": 0.11, "to_add_for_a_free_energy_eV": {"for its H, against 0.05 bar of H₂": {"250 °C": 0.57}}}, {"charge": "0", "searched_without": "any start from the hydroxyl beside trapped electrons, which with one electron may be a form too, and the lowest", "starting_structures": "2, of which 2 gave electrons to the conduction band", "no_form": "r²SCAN found none here, and the hybrids weren't tried."}, {"charge": "−1", "searched_as": "H⁻ on metal", "starting_structures": "45, of which 6 went to another place or bonding and 15 gave electrons to the conduction band", "hydrogen_is": "H on metal", "hydrogen": [{"nearest_O_Å": 2.367, "its_metals": "In at 1.82 Å (5 O), In at 2.01 Å (5 O)", "Bader_charge_e": -0.41}], "from_the_chosen_site_Å": 3.29, "film's_change": {"furthest_move": "O by 0.70 Å", "move_over_0.5_Å": "2 O", "bonds_broken": "2 In–O", "bonds_made": "3 In–O"}, "atoms_within_3.5_Å_xyz": "H 0.00 0.00 0.00; In 0.60 1.60 -0.63; In -0.22 -0.03 2.00; O 0.46 -2.09 -1.01; O -0.85 1.91 1.19; O 2.37 -0.64 0.87; O 0.24 -2.12 1.66; O 1.81 0.16 -2.03; Al 1.73 -2.20 0.31; In -1.19 -2.70 0.03; O -2.43 -0.24 1.78; O -2.89 -0.44 -0.92; O -1.03 2.28 -1.85; Al 0.90 -1.31 -2.72; O -0.68 -0.51 -3.07; Al 3.10 -0.14 -0.75; O 2.76 1.64 -0.12; O 1.30 0.99 3.02; In -2.88 1.64 -1.12", "H's_wavenumbers_cm⁻¹": [1455, 1080, 668], "highest_filled_Kohn–Sham_level_with_over_8%_on_H,_where_near_or_over_the_valence_edge_eV": {"r²SCAN": -1.21, "HSE06": -2.01, "DD-PBE0": -2.99, "HISS": -2.8, "HSE06, relaxed": -2.1}, "formation_energy_eV": {"r²SCAN": 1.38, "HSE06": 1.23, "DD-PBE0": 0.79, "HISS": 0.85, "HSE06, relaxed": 1.17}, "of_which_the_images'_correction_in_r²SCAN_eV": 0.12, "a_lower_form_one_hop_away": {"hop": "H moves among the metals", "barrier_in_r²SCAN_eV": 0.24, "formation_energy_eV": {"r²SCAN": 1.25, "HSE06": 1.18, "DD-PBE0": 0.76, "HISS": 0.88, "HSE06, relaxed": 1.16}}, "to_add_for_a_free_energy_eV": {"for its H, against 0.05 bar of H₂": {"100 °C": 0.31}}}, {"charge": "−1", "searched_as": "a hydroxyl beside two trapped electrons", "starting_structures": "78, of which 48 gave electrons to the conduction band, 12 went to another place or bonding and 8 trapped their charge elsewhere in the film. The structure given was relaxed from a minimum of another search in this cell", "hydrogen_is": "a hydroxyl", "hydrogen": [{"nearest_O_Å": 0.985, "next_O_Å": 1.89, "between_those_O_Å": 2.84, "nearest_O's_metals": "In at 2.19 Å (6 O), In at 2.23 Å (6 O)", "Bader_charge_e": 0.59}], "trapped_electrons": {"of_the_highest_filled_level": "In with 4 O has 22% (and gains 0.65 e), In with 4 O has 15% (and gains 0.41 e)", "closest_of_those_metals": "In–In at 2.86 Å, against 4.78 in the perfect film"}, "from_the_chosen_site_Å": 2.6, "film's_change": {"furthest_move": "In by 1.24 Å", "move_over_0.5_Å": "3 In and 3 O", "bonds_broken": "6 In–O", "bonds_made": "5 In–O"}, "atoms_within_3.5_Å_xyz": "H 0.00 0.00 0.00; O -0.47 0.72 -0.48; O 0.31 -1.65 0.86; In -1.69 -0.68 -1.65; In -1.07 1.96 1.26; O 2.39 0.29 0.99; O -1.63 0.04 2.06; Al 1.99 -1.41 1.06; Al -1.26 -1.79 1.61; O 0.16 -1.36 -2.45; Al 2.10 1.94 0.33; O -2.46 -1.60 0.23; O 0.92 2.17 1.87; O 2.46 -1.79 -0.66; Al 1.17 -2.52 -1.69; O 2.74 1.21 -1.43; O 1.23 3.16 -0.60", "H's_wavenumbers_cm⁻¹": [3367, 1119, 882], "trapped_electrons'_Kohn–Sham_level_eV": {"r²SCAN": -0.2, "HSE06": -0.69, "DD-PBE0": -1.57, "HISS": -1.14, "HSE06, relaxed": -0.92}, "formation_energy_eV": {"r²SCAN": 0.7, "HSE06": 0.56, "DD-PBE0": 0.17, "HISS": 0.43, "HSE06, relaxed": 0.52}, "of_which_the_images'_correction_in_r²SCAN_eV": 0.05, "relaxed_at_+1,_in_r²SCAN_at_the_lower_cutoff": {"over_the_form_given_at_+1_eV": 0.0, "film's_furthest_atom_from_its_first_place_Å": 0.4}}], "level_(+1/−1)_from_the_conduction_edge_eV": {"r²SCAN": 0.83, "HSE06": 0.68, "DD-PBE0": 0.28, "HISS": 0.45, "HSE06, relaxed": 0.62}, "that_level_with_each_form_at_−1_eV": {"searched as H⁻ on metal": {"r²SCAN": 1.17, "HSE06": 1.02, "DD-PBE0": 0.59, "HISS": 0.66, "HSE06, relaxed": 0.95}, "searched as a hydroxyl beside two trapped electrons": {"r²SCAN": 0.83, "HSE06": 0.68, "DD-PBE0": 0.28, "HISS": 0.45, "HSE06, relaxed": 0.62}}, "that_level_with_the_lower_forms_one_hop_away_eV": {"r²SCAN": 0.83, "HSE06": 0.68, "DD-PBE0": 0.28, "HISS": 0.45, "HSE06, relaxed": 0.62}, "stable_charge_at_the_conduction_edge,_before_any_hop": {"r²SCAN": "+1", "HSE06": "+1", "DD-PBE0": "+1", "HISS": "+1", "HSE06, relaxed": "+1"}, "those_methods_agree_on_it": true, "notes": ["In the second form at −1, in r²SCAN, the highest filled level lies over the conduction edge or within 0.3 eV of it, so in a larger cell the band may take its electrons."], "note_on_the_runs": "A run of rough relaxations has up to four, with the time of all and the steps of the longest.", "run_times": ["rough r²SCAN relaxations of a search, in our DFT code, 55 runs (150 to 151 atoms): 61 to 973 s each on 4 vCPUs (AMD EPYC, AMD EPYC 9755, Intel Xeon).", "relaxations with a learned potential, and not DFT, 2 runs (151 atoms): 3 to 8 s each on one shared H100.", "r²SCAN relaxation and single point, in our DFT code, 5 runs (150 to 151 atoms): 115 to 188 s each on 8 vCPUs (AMD EPYC, AMD EPYC 9755, Intel Xeon).", "single points in HSE06, DD-PBE0, HISS, with the search for lower states, in our DFT code, 4 runs (150 to 151 atoms): 36 to 39 s each on one H100.", "HSE06 relaxation and single point, in our DFT code, 4 runs (150 to 151 atoms): 20 to 23 s each on one H100.", "r²SCAN force constants by finite differences, in our DFT code, 3 runs (151 atoms): 221 to 454 s each on 8 vCPUs (AMD EPYC, AMD EPYC 9755).", "the molecule H₂ in each method, in our DFT code (2 atoms): 43 s on one H200.", "single points in r²SCAN, HSE06, DD-PBE0, HISS, with the search for lower states, in our DFT code (150 atoms): 88 s on one H100.", "single points in HSE06, with the search for lower states, in our DFT code (150 atoms): 31 s on one H100."]}